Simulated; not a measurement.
{"formula": "SnSeS", "space_group": "Pmn2_1", "property": "effective masses", "method": {"name": "r²SCAN+rVV10 without spin–orbit coupling or phonons, as the bare bands' conductivity masses, averaged over each edge's carriers at 300 K", "program": "The DFT code and BoltzTraP2 26.3.1", "known_error": "In our tests against HSE06 with spin–orbit coupling, r²SCAN's mean masses were 8% off for the electrons of 12 semiconductors and 13% off for the holes of nine, which were mostly too light."}, "notes": ["The layers lie in the ab plane.", "A carrier's mass is the harmonic mean over directions.", "The distance to the next band is the least at one k-point, among the states within 0.1 eV of the edge.", "Spin–orbit coupling on its heavy atoms can change the masses markedly.", "Coordinates of k are in the reciprocal axes of the conventional cell."], "caution": "The crystal's structure or ground state is in some doubt; see the notes after the results.", "structure": {"cell": {"a": 3.747, "b": 6.474, "c": 12.253}, "sites": [["Sn", "2a", 0, 0.0751, 0.0003], ["Sn", "2a", 0, 0.4183, 0.5], ["Se", "2a", 0, 0.4114, 0.1304], ["Se", "2a", 0, 0.7552, 0.3696], ["S", "2a", 0, 0.0884, 0.6178], ["S", "2a", 0, 0.7459, 0.8824]], "relaxed_in": "r²SCAN+rVV10", "starting_structure": "a calculated one from the Open Quantum Materials Database"}, "values": {"electron_mass_mₑ": 0.36, "electron_masses_by_direction_mₑ": {"along a": 0.24, "along c": 0.48, "along b": 0.49}, "electron_mass_within_layers_mₑ": 0.32, "electron_density_of_states_mass_mₑ": 0.46, "effective_density_of_conduction_states_at_300_K_per_cm3": 7.7e+18, "conduction_bottom_at": "Γ", "distance_to_the_next_conduction_band_eV": 0.0, "hole_mass_mₑ": 0.83, "hole_masses_by_direction_mₑ": {"along a": 0.33, "along c": 3.0, "along b": 4.5}, "hole_mass_within_layers_mₑ": 0.61, "hole_density_of_states_mass_mₑ": 1.7, "effective_density_of_valence_states_at_300_K_per_cm3": 5.6e+19, "valence_top_at": "zone-boundary point k = (0, 0.5, 0)", "distance_to_the_next_valence_band_eV": 0.0}, "ground_state": {"method": "r²SCAN+rVV10", "program": "dft", "energy_above_hull_meV_per_atom": 5, "magnetic_order": "none"}, "notes_on_the_results": {"notes": ["The remaining notes are on the crystal's structure and ground state.", "At its size, the gap in r²SCAN+rVV10 is typically 20 to 40% too narrow, by our tests, and can be under half the real one."]}, "run_times": {"this_property": ["r²SCAN+rVV10 single point with band energies, 6 runs (12 atoms, 80 k-points): from 8 s (bands at 45 k-points) to 46 s (bands at 320 k-points) on 16 vCPUs, summing to 2.8 min.", "BoltzTraP2, band interpolation and Boltzmann transport (12 atoms, 11 bands, 769 irreducible k-points): 34 s on 4 vCPUs (AMD EPYC).", "Together these used 47 vCPU-minutes."]}}